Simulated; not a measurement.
{"formula": "Na3Cd2HfO6", "space_group": "C2/m", "property": "band gap", "method": {"name": "HSE06, without phonons or spin–orbit coupling", "program": "dft", "known_error": "We have no test on such magnets, and in our tests on 44 magnetic insulators of 3d metals HSE06 missed the measured gap by 0.7 eV on average."}, "notes": ["The least direct gap is taken within one spin.", "HSE06's band edges were sought on its k-mesh, at points where the ground state's bands lie at or near their edges, and where its own levels pointed to a narrower gap. So a place that symmetry doesn't fix is usually taken from those bands, and is only rough.", "Coordinates of k are in the reciprocal axes of the conventional cell.", "The remaining notes are on the crystal's structure and ground state.", "r²SCAN can give a metal moments that are too large, or that the real one lacks, and can choose the wrong order."], "caution": "The crystal's structure or ground state is in some doubt; see the notes after the results.", "structure": {"cell": {"a": 5.735, "b": 9.702, "c": 5.834, "beta": 110.28}, "sites": [["Na", "2a", 0, 0, 0], ["Na", "4g", 0, 0.3279, 0], ["Cd", "4h", 0, 0.1675, 0.5], ["Hf", "2d", 0, 0.5, 0.5], ["O", "4i", 0.2632, 0, 0.7111], ["O", "8j", 0.2224, 0.3459, 0.7237]], "relaxed_in": "r²SCAN", "starting_structure": "a calculated one from the Alexandria database"}, "values": {"band_gap_eV": 0.22, "gap_type": "indirect", "valence_top_at": "near k = (0.33, 0.5, −0.33)", "conduction_bottom_at": "zone-boundary point k = (0.5, 0.5, 0)", "least_direct_gap_eV": 0.33, "least_direct_gap_at": "near k = (0.31, 0.45, 0.35)", "sizes_of_the_largest_moments_within_atomic_spheres_μB": {"O": 0.18}}, "ground_state": {"method": "r²SCAN", "program": "dft", "energy_above_hull_meV_per_atom": 58, "band_gap_eV": 0.0, "band_gap_with_spin_orbit_eV": 0.0, "magnetic_order": "ferromagnetic"}, "notes_on_the_results": {"notes": ["Both edges belong to the minority spin.", "The remaining notes are on the crystal's structure and ground state.", "The ground state's Fermi level lies about 0.2 eV below a gap of about 2.8 eV, with 1 hole between them for every 12 atoms. The crystal's carriers and moments are those of holes in its anions' p bands. A functional without exact exchange spreads such holes too far, and so can a hybrid on the same symmetric structure. A real crystal would probably trap them, on single anions or in bonds between two, and not be a magnetic metal."]}, "run_times": {"this_property": ["HSE06 single point with band energies, 3 runs (12 atoms, 96 k-points, spin-polarised): from 71 s (bands at 11 k-points) to 1.9 min (bands at 14 k-points) on 16 vCPUs (Intel Xeon), summing to 4.3 min."]}}